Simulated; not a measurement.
{"material": "amorphous Si₆₆Al₃₄ oxide", "nominal_atomic_percent": {"Al": 12.01, "O": 64.66, "Si": 23.32}, "how_its_cells_were_made": "The learned potential PET-MAD-S 1.6 cooled 6 melts of about 100 atoms (starting temperature 4100 to 4400 K) at 90 to 97 K/ps, with its pressure corrected to DFT's, to 45% of their starting temperature, and then to 300 K in a few ps. VASP, in r²SCAN+rVV10 without spin, then relaxed each glass's atoms and volume at 0 K. Springs kept the hot anions from pairing. So fast a quench leaves more disorder than a real glass has, and the composition may really crystallise or unmix.", "cells": 6, "density": {"method": "The volume that VASP's r²SCAN+rVV10 gave after the learned potential's quench.", "known_error": "It was 4% from the measured density (root mean square) in 45 oxide glasses and dense films.", "g_per_cm3": 2.38}, "thermal_conductivity": {"method": "Calculated by the harmonic theory of Allen and Feldman, in r²SCAN+rVV10 without spin, by our plane-wave PAW DFT code. That relaxed each cell's atoms again at its volume, to 0.003 eV/Å, and found its force constants by perturbation theory, at 500 eV and Γ. They were interpolated to 4×4×4 wavevectors, with the long-ranged forces of the Born charges. A mode's diffusivity sums its couplings to the others by the heat flux, and we gave that sum's delta function a Gaussian's standard deviation of 1.5 meV, which is four spacings of the lower half of the modes. The modes have Bose–Einstein statistics, and the structure is frozen at every temperature. Anharmonicity, the long free paths of sound waves, any electrons' heat and a film's interfaces are left out.", "known_error": "It usually reads low, and it failed its check on films. For about 55 bulk oxide glasses at room temperature, it gave a median 0.8 of the measured value, and 0.65 to 1.1 for eight in ten. About a quarter of those were measured as diffusivities, which we multiplied by our own heat capacities. For 19 oxide and nitride films the median was 0.8 too, but that range was 0.5 to 1.6, and it predicted the changes between one laboratory's films no better than assuming none. In–Zn and In–Ga–Zn oxides read 0.45 to 0.75, and no oxide of Hf or Zr could be checked. Other temperatures are nearly unchecked, and the cold values can be much lower still, as Si₃N₄'s was at 100 K.", "numerical_tests": "In tests on three to fourteen oxide cells each, other k-points, a higher cutoff or HSE06 moved the value at 300 K by under 2%. Twice the atoms moved Al₂O₃'s by 2%, and SiO₂'s by −1 ± 8%. VASP's force constants, with our own sum, agreed within 3% in two cells.", "at_300_k_w_per_m_k": 0.936, "its_standard_error_over_the_cells": 0.02, "by_cell_at_300_k_w_per_m_k": {"1": 0.956, "2": 0.953, "3": 0.858, "4": 0.913, "5": 0.978, "6": 0.958}, "thermal_diffusivity_at_300_k_mm2_per_s": 0.523, "by_temperature_w_per_m_k": {"100 K": 0.45, "150 K": 0.637, "200 K": 0.769, "250 K": 0.864, "300 K": 0.936, "400 K": 1.03, "500 K": 1.09, "600 K": 1.13}}, "minimum_thermal_conductivity": {"method": "Cahill and Pohl's formula, for comparison, with the speeds of sound from Voigt's averages of VASP's r²SCAN+rVV10 elastic constants. For those a learned potential proposed how the ions follow a strain.", "known_error": "For about 75 oxides and nitrides, the value at 300 K was a median 1.0 times the measured one, and 0.7 to 1.6 for eight in ten. Such cells' Young's moduli average about a fifth under the measured ones, so the speeds are probably a tenth low.", "longitudinal_and_transverse_speeds_km_per_s": [6.36, 3.69], "at_300_k_w_per_m_k": 1.1, "at_high_temperature_w_per_m_k": 1.3}, "thermodynamics": {"method": "Our harmonic sums over the same r²SCAN+rVV10 modes of our DFT code, at constant volume.", "known_error": "They weren't checked against measurements. They leave out anharmonicity, expansion, the glass transition and the configurational entropy.", "heat_capacity_j_per_g_k": {"100 K": 0.265, "150 K": 0.421, "200 K": 0.552, "250 K": 0.662, "300 K": 0.754, "400 K": 0.892, "500 K": 0.984, "600 K": 1.05}, "vibrational_entropy_at_300_k_j_per_k_and_mole_of_atoms": 14.3, "zero_point_energy_mev_per_atom": 100.0}, "vibrations": {"method": "Our sums over the same harmonic r²SCAN+rVV10 modes and Allen–Feldman diffusivities of our DFT code, with the cells pooled. A participation ratio is 1 where all atoms share a mode's energy equally.", "known_error": "They weren't checked against measurements. In four cells of various glasses, VASP's wavenumbers agreed within about 5 cm⁻¹ (root mean square). So small a cell describes the lowest band poorly, and overstates a localised mode's participation ratio.", "columns": ["per cent of the modes", "their mean diffusivity in mm²/s", "per cent of the conductivity at 300 K", "their mean participation ratio at Γ", "per cent of the infrared intensity at Γ, by the Born charges of every cell"], "by_wavenumber_per_cm": {"0 to 100": [5.5, 0.936, 15.9, 0.49, 0.1], "100 to 200": [11.9, 0.751, 26.9, 0.5, 0.5], "200 to 300": [13.0, 0.607, 22.0, 0.46, 2.3], "300 to 400": [13.3, 0.458, 15.3, 0.48, 6.1], "400 to 500": [11.1, 0.336, 8.1, 0.44, 8.9], "500 to 600": [6.7, 0.316, 3.8, 0.37, 4.5], "600 to 700": [6.3, 0.326, 3.1, 0.33, 6.2], "700 to 800": [7.9, 0.263, 2.4, 0.3, 9.2], "800 to 900": [5.6, 0.158, 0.8, 0.19, 8.7], "900 to 1000": [2.9, 0.068, 0.1, 0.08, 7.5], "1000 to 1100": [7.7, 0.161, 0.6, 0.16, 26.6], "1100 to 1200": [6.5, 0.261, 0.7, 0.18, 16.6], "1200 to 1300": [1.9, 0.221, 0.1, 0.09, 2.7]}}, "dielectric_response": {"method": "Perturbation theory in r²SCAN+rVV10 by our DFT code, on a shifted 2×2×2 mesh, with the ions' part from the harmonic modes at Γ. One soft mode can dominate that part in a cell, so these are medians over every cell.", "known_error": "These weren't themselves checked against measurements. In 356 oxide cells both constants were a median 2% above those of a method in VASP, whose static constant erred by about 25% against measured oxides. That one was 1.6 to 1.8 times too high for five of nine films with much La or Zr, and only 0.4 to 0.6 of the four highest measured constants, those of Nb₂O₅, SrTa₂O₆, LaLuO₃ and a bismuth borate.", "electronic_dielectric_constant": 2.29, "static_dielectric_constant": 4.77, "mean_born_charges_e": {"Al": 2.66, "O": -1.64, "Si": 3.17}}, "run_times": ["r²SCAN+rVV10 relaxation, perturbation theory with a field and Allen–Feldman sums in our DFT code, 6 runs (99 to 102 atoms): 277 to 525 s each on 16 vCPUs (AMD EPYC)."]}